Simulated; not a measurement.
{"formula": "Ba6Ti5OS15", "space_group": "C222_1", "property": "dielectric response", "method": {"name": "r²SCAN perturbation theory, at 0 K", "program": "dft", "known_error": "In our tests against measurements, in r²SCAN, electronic permittivities over 5, in transition metals' compounds, were typically 16% too high (12 crystals), and static ones over 40 were from 6 to 130% too high, the largest worst (8, mostly measured at room temperature)."}, "notes": ["In our tests on crystals that have gaps under 1.5 eV and no Pb or Bi, the electronic permittivity was up to 40% off.", "The indices and the reflectance, at normal incidence, hold well below the gap and above the vibrations, and the polarisability is by Clausius and Mossotti's relation. A single permittivity is a mean over directions, and the single index and the reflectance follow from the mean electronic permittivity. The principal indices are listed lowest first, and the birefringence is their spread.", "Tensors have x along a and y in the plane of a and b, and a Born tensor is that of the atom at its site's listed position, with a row for each direction of the field. An element's sites are numbered in the structure's order.", "The listed frequencies are harmonic, at Γ and transverse, with each degenerate set given once. Stability away from Γ wasn't calculated.", "The static permittivity is for a cell that keeps its shape, so it leaves out any part from a piezoelectric strain."], "caution": "Some of these results are doubtful; see the notes after them.", "structure": {"cell": {"a": 6.742, "b": 15.74, "c": 23.926}, "sites": [["Ba", "8c", 0.1954, 0.1444, 0.0172], ["Ba", "8c", 0.2042, 0.3914, 0.836], ["Ba", "8c", 0.2179, 0.0986, 0.8223], ["Ti", "4a", 0.6715, 0, 0], ["Ti", "8c", 0.1915, 0.2431, 0.1955], ["Ti", "8c", 0.2346, 0.3713, 0.0948], ["O", "4b", 0, 0.2562, 0.25], ["S", "4b", 0, 0.7561, 0.25], ["S", "8c", 0.0253, 0.2615, 0.3837], ["S", "8c", 0.0469, 0.2365, 0.6096], ["S", "8c", 0.0509, 0.0139, 0.5726], ["S", "8c", 0.0497, 0.4832, 0.4264], ["S", "8c", 0.1986, 0.347, 0.994], ["S", "8c", 0.2082, 0.0993, 0.1966], ["S", "8c", 0.2125, 0.4118, 0.1911]], "relaxed_in": "r²SCAN", "starting_structure": "a calculated one from the Materials Project"}, "values": {"static_permittivity": 45.4, "electronic_permittivity": 7.72, "ionic_permittivity": 37.7, "refractive_index": 2.78, "principal_refractive_indices": [2.689, 2.765, 2.879], "birefringence": 0.19, "reflectance_below_the_gap": 0.222, "electronic_polarisability_Å3_per_formula_unit": 105, "static_permittivity_tensor": [[25.8, 0, 0], [0, 27.1, 0], [0, 0, 83.3]], "electronic_permittivity_tensor": [[7.23, 0, 0], [0, 7.64, 0], [0, 0, 8.29]], "born_charges_e": [{"site": "Ba1", "mean": 3.04, "tensor": [[3.24, 0.01, 0.05], [0.13, 3.47, 0.77], [-0.02, 0.37, 2.41]]}, {"site": "Ba2", "mean": 2.99, "tensor": [[2.7, 0.14, 0.19], [0.17, 3.45, 0.87], [-0.08, 0.6, 2.84]]}, {"site": "Ba3", "mean": 3.0, "tensor": [[3.18, -0.14, 0.32], [0, 2.68, -0.04], [0, -0.24, 3.14]]}, {"site": "Ti1", "mean": 4.9, "tensor": [[3.36, 0, 0], [0, 5.53, -1.69], [0, -2.6, 5.82]]}, {"site": "Ti2", "mean": 5.37, "tensor": [[5.55, -0.48, -0.38], [-0.23, 4.19, -0.7], [0.52, -0.63, 6.38]]}, {"site": "Ti3", "mean": 4.65, "tensor": [[3.1, 0.13, -0.08], [0.3, 5.05, -1.12], [-0.37, -2.48, 5.8]]}, {"site": "O", "mean": -3.71, "tensor": [[-4.87, 0, 3.75], [0, -0.99, 0], [3.77, 0, -5.25]]}, {"site": "S1", "mean": -2.99, "tensor": [[-4.2, 0, -1.42], [0, -1.45, 0], [-2.67, 0, -3.31]]}, {"site": "S2", "mean": -2.56, "tensor": [[-2.47, 0.5, -0.22], [0.37, -2.28, -0.49], [-0.52, -0.79, -2.93]]}, {"site": "S3", "mean": -2.39, "tensor": [[-2.4, 0.75, -0.02], [0.91, -2.65, -0.18], [0.14, -0.94, -2.12]]}, {"site": "S4", "mean": -2.69, "tensor": [[-2.61, -0.79, 0.25], [-0.72, -2.87, -0.45], [0.1, -1.14, -2.57]]}, {"site": "S5", "mean": -2.59, "tensor": [[-2.67, -0.41, 0.71], [-0.21, -2.15, -0.31], [0.8, -0.81, -2.96]]}, {"site": "S6", "mean": -2.63, "tensor": [[-1.49, 0.11, -0.24], [-0.01, -3.49, -0.18], [-0.14, 0.37, -2.91]]}, {"site": "S7", "mean": -2.52, "tensor": [[-1.69, 0, -0.07], [0.25, -4.04, 0.07], [-0.33, -0.11, -1.81]]}, {"site": "S8", "mean": -2.78, "tensor": [[-1.57, 0.16, 0.16], [-0.11, -2.88, -0.25], [0.15, -0.04, -3.89]]}], "infrared_active_frequencies_cm-1": [27, 31, 36, 36, 40, 45, 46, 51, 51, 54, 59, 60, 61, 61, 63, 66, 67, 67, 68, 71, 72, 72, 74, 78, 79, 81, 83, 88, 89, 93, 94, 95, 99, 101, 102, 105, 107, 107, 111, 113, 115, 117, 121, 123, 123, 127, 132, 134, 137, 137, 139, 140, 142, 143, 144, 147, 156, 162, 166, 171, 171, 174, 178, 183, 184, 191, 191, 201, 201, 206, 206, 210, 216, 219, 223, 228, 228, 231, 233, 234, 235, 236, 237, 240, 241, 249, 250, 261, 265, 270, 271, 273, 282, 287, 296, 298, 306, 308, 311, 313, 316, 327, 333, 334, 341, 343, 349, 349, 364, 369, 380, 386, 386, 390, 398, 411, 416, 421, 652, 674], "permittivity_that_each_adds": [2.68, 2.06, 0.66, 0.21, 0.92, 0.07, 0.01, 0.12, 0.73, 0.0, 0.04, 0.11, 0.0, 0.11, 6.67, 0.32, 0.0, 0.33, 0.01, 0.19, 0.02, 2.29, 0.06, 0.07, 4.04, 0.11, 0.08, 0.17, 0.01, 0.22, 0.03, 0.56, 1.59, 0.1, 3.37, 0.71, 0.0, 1.21, 0.06, 0.02, 0.47, 0.14, 0.0, 0.56, 0.28, 0.02, 0.0, 0.11, 0.01, 0.17, 0.21, 0.42, 0.0, 0.06, 0.07, 0.01, 0.0, 0.01, 0.04, 0.46, 0.0, 0.12, 0.03, 0.65, 0.01, 0.07, 0.15, 0.03, 0.03, 0.05, 0.0, 0.28, 0.0, 0.04, 0.0, 0.08, 0.0, 0.0, 0.0, 0.0, 0.04, 0.25, 0.0, 0.0, 0.0, 0.06, 0.04, 0.03, 0.04, 0.0, 0.06, 0.0, 0.37, 0.05, 0.15, 0.02, 0.01, 0.31, 0.05, 0.17, 0.17, 0.3, 0.1, 0.01, 0.0, 0.0, 0.15, 0.02, 0.13, 0.07, 0.06, 0.0, 0.02, 0.02, 0.02, 0.12, 0.0, 0.04, 0.15, 0.12], "other_optical_frequencies_cm-1": [31, 41, 48, 60, 63, 69, 75, 82, 91, 96, 106, 108, 117, 123, 125, 131, 140, 150, 163, 166, 192, 203, 206, 213, 223, 228, 232, 245, 255, 283, 295, 311, 331, 339, 347, 367, 383, 401, 416], "highest_polar_longitudinal_frequency_cm-1": 693}, "ground_state": {"method": "r²SCAN", "program": "dft", "energy_above_hull_meV_per_atom": 0, "magnetic_order": "none"}, "notes_on_the_results": {"notes": ["The least direct gap is only 0.92 eV in r²SCAN, whose gaps are usually too narrow, so the electronic permittivity and the figures that grow with it may be too large. In our tests r²SCAN's ε∞ was 7% above measurement in GaAs, but 29% in Cu₂O, whose band edge has d states.", "Of the 37.7 that the ions add to the mean permittivity, 6.67 comes from the vibration at 63 cm⁻¹ (kinetic energy 61% Ba and 25% S), 4.04 from that at 79 cm⁻¹ (48% Ba, 28% Ti and 23% S) and 3.37 from that at 102 cm⁻¹ (41% S, 36% Ba and 22% Ti). The lowest vibration that adds 0.1 or more is at 27 cm⁻¹ (34% Ba, 33% Ti and 27% S), and adds 2.68. The polar vibrations' mean frequency, weighted by what each adds and taken over inverse squares, is 57 cm⁻¹.", "The lowest optical vibration's kinetic energy is 34% Ba, 33% Ti and 27% S, and the highest one's 87% O.", "The remaining notes are on the crystal's structure and ground state.", "At its size, the gap in r²SCAN is typically 20 to 40% too narrow, by our tests, and can be under half the real one."]}, "run_times": {"this_property": ["r²SCAN DFPT Γ-point phonons, permittivity and Born charges with their ground state (54 atoms, 24 k-points, further k-points of its own for the field's response): 27 s on one H100 GPU.", "r²SCAN DFPT Γ-point phonons with their ground state (54 atoms, 96 k-points): 51 min on 16 vCPUs (AMD EPYC).", "Together these used 14 vCPU-hours and 27 s of an H100."]}}